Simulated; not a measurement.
{"formula": "LiIn2NpCl6", "space_group": "C2/m", "property": "relaxed structure and formation energy", "method": {"name": "r²SCAN+U (U = 1 eV on Np)", "program": "dft", "known_error": "On 18 oxides and halides of Np and Pu in our tests, each left out of the fit of its elements' energies, it missed measured formation enthalpies by 0.04 eV per atom on average, but, partly against estimated enthalpies, it put some halides 0.05 to 0.27 too low."}, "notes": ["A learned potential took the relaxation's first steps, and DFT finished it. No distortion of lower symmetry was looked for, except any that an order of spins or orbitals brings, so the crystal may be unstable against one.", "The values with spin–orbit coupling rest on a further run, with no atom moved and the spins started along c. All the others leave it out.", "The hull is built from a list of measured and predicted phases of these elements, in the same method. Most of those were relaxed by a learned potential and then loosely by DFT, which in a few left the potential's cell as it was.", "The energies of the metals with a U, and of O₂, F₂ and Cl₂, each have a shift that is fitted to measured formation enthalpies.", "In our tests on halides, partly against estimated enthalpies, the method favoured trivalent Np too much, by up to 0.25 eV per atom, which bears on the energy above the hull.", "A label such as Cl1 counts that element's sites, in the structure's order.", "The formation energy is relative to bcc Li, tetragonal In, Np's fitted energy and Cl₂'s fitted energy.", "Our list of phases has no other structure of this formula, so none was compared.", "The moments on neptunium are the spins alone, without the orbital moment, which opposes the spin and is usually as large or larger. The real moments on neptunium, and their order, may be quite different, or they may vanish.", "Neptunium has no stable isotope, so this crystal is radioactive.", "The formation energy isn't corrected for spin–orbit coupling.", "In our tests on NpO₂ and PuO₂, the gap in r²SCAN+U was 0.9 to 1.4 eV too narrow (against the measured gaps in McCleskey et al., J. Appl. Phys. 113, 013515, 2013).", "With spin–orbit coupling a gap in r²SCAN+U is usually too narrow, so it needn't be nearer the real one than the gap without.", "r²SCAN+U can choose the wrong magnetic order, or give one to a crystal that really has none."], "caution": "Some of these results are doubtful; see the notes after them.", "structure": {"cell": {"a": 12.573, "b": 7.377, "c": 7.486, "beta": 125.55}, "sites": [["Li", "2a", 0, 0, 0], ["In", "4i", 0.2538, 0, 0.7803], ["Np", "2d", 0, 0.5, 0.5], ["Cl", "4i", 0.2396, 0, 0.3265], ["Cl", "8j", 0.0519, 0.2425, 0.8067]], "relaxed_in": "r²SCAN+U (U = 1 eV on Np)", "before_relaxation": {"source": "a calculated one from the Alexandria database", "space_group": "C2/m", "cell": {"a": 12.64, "b": 7.362, "c": 7.531, "beta": 124.84}, "sites": [["Li", "2a", 0, 0, 0], ["In", "4i", 0.2595, 0, 0.7873], ["Np", "2d", 0, 0.5, 0.5], ["Cl", "4i", 0.2437, 0, 0.3276], ["Cl", "8j", 0.0507, 0.2471, 0.8065]]}}, "values": {"formation_energy_eV_per_atom": -1.732, "energy_above_hull_meV_per_atom": 52, "band_gap_eV": 2.41, "gap_is_direct": false, "least_direct_gap_eV": 2.48, "density_g_per_cm3": 4.03, "volume_Å3_per_atom": 28.25, "magnetic_order": "ferromagnetic", "kind_of_order_is_decided_in_this_method": false, "net_moment_μB_per_formula_unit": 4.0, "band_gap_with_spin_orbit_eV": 2.02, "dimensions_of_bonding": 3, "is_polar": false, "nearest_neighbours_Å": {"Li–Cl": 2.55, "Np–Cl": 2.73, "In–Cl": 3.2}, "neighbours": {"Li": "6 Cl (2 at 2.55 and 4 at 2.61 Å) [LiCl₆ octahedron, angles 86 to 94°]", "In": "7 Cl (5 at 3.20 to 3.30 and 2 at 3.79 Å) [5 more Cl at 4.10 to 4.20 Å]", "Np": "6 Cl (2 at 2.73 and 4 at 2.75 Å) [NpCl₆ octahedron]", "Cl1": "1 Li at 2.55 Å, 1 Np at 2.73 Å and 3 In (1 at 3.30 and 2 at 3.79 Å)", "Cl2": "1 Li at 2.61 Å, 1 Np at 2.75 Å and 2 In at 3.20 and 3.22 Å"}, "lowest_mixture_of_other_formulas": [{"formula": "InCl", "space_group": "P2_13", "share_of_atoms": 0.4, "formation_energy_eV_per_atom": -0.968, "structure_is_from": "the Materials Project"}, {"formula": "NpCl3", "space_group": "P6_3/m", "share_of_atoms": 0.4, "formation_energy_eV_per_atom": -2.461, "structure_is_from": "the Materials Project"}, {"formula": "LiCl", "space_group": "Fm-3m", "share_of_atoms": 0.2, "formation_energy_eV_per_atom": -2.059, "structure_is_from": "the Materials Project"}], "energy_above_that_mixture_meV_per_atom": 52}, "notes_on_the_results": {"notes": ["Through its 6 Cl, Li shares edges with 6 In, and corners with 2 In and 6 Np. Through its 7 Cl, In shares edges with 3 Li, 4 In and 3 Np, and corners with 1 Li, 2 In and 1 Np. Through its 6 Cl, Np shares edges with 6 In, and corners with 6 Li and 2 In.", "The magnetic order is undecided, since the lowest states are too close to rank with confidence. The spins lie 7.3 Å or more apart and hardly couple, so they would be paramagnetic at all but the lowest temperatures.", "The gap depends on the order: in r²SCAN+U and on the same k-points, another state, with opposed spins and no net moment, has a gap that is 0.05 eV wider.", "Occupations of the f shells' natural orbitals, out of 1 for each spin, with U = 1 eV on Np: Np, majority 1.00 × 3, 0.99, 0.04, 0.03, 0.02 and minority 0.04 × 2, 0.03, 0.01 × 3, 0.00. These 5f orbitals are found without spin–orbit coupling, which would mix them, so the real states are combinations of them.", "The electrons with a U may settle in several states, and this is the lowest that a search found in this cell.", "The band gap is indirect, from Γ to the zone-boundary point k = (1, 0, 0). Both edges of the gap belong to the majority spin. The least direct gap within one spin lies at the zone-boundary point k = (1, 0, 0). Here k is in the reciprocal axes of the conventional cell."]}, "run_times": {"relaxation_and_ground_state": ["The learned potential PET-OMat, first guess at the structure, which DFT may not use (10 atoms): 13 s on 4 vCPUs (AMD EPYC).", "r²SCAN+U single point, 11 runs (spin-polarised): from 10 s (10 atoms, 24 k-points, light settings) to 56 s (10 atoms, 36 k-points, light settings) on 4 vCPUs (Intel Xeon), summing to 7.2 min.", "r²SCAN+U single point, 3 runs (20 atoms, 24 k-points, spin-polarised, light settings): 14 to 19 s each on 16 vCPUs (Intel Xeon), summing to 49 s.", "r²SCAN+U search for the lowest filling of the orbitals, 2 runs (10 atoms, 2×2×2 k-mesh, spin-polarised, light settings): 34 to 43 s each on 4 vCPUs (Intel Xeon).", "r²SCAN+U relaxation, 4 runs (spin-polarised): from 58 s (10 atoms, 5×5×5 k-mesh, 2 steps) to 2.5 min (20 atoms, 72 k-points, 2 steps) on 16 vCPUs (Intel Xeon), summing to 5.8 min.", "r²SCAN+U single point with band energies, 2 runs (10 atoms, 144 k-points, spin-polarised): 18 s (bands at 18 k-points) and 37 s (bands at 78 k-points) on 16 vCPUs (Intel Xeon).", "r²SCAN+U single point with band energies (10 atoms, 24 k-points, bands at 15 k-points, spin-polarised): 44 s on 4 vCPUs (Intel Xeon).", "r²SCAN+U+SOC single point with band energies, 2 runs (10 atoms, 24 k-points): 58 s (bands at 15 k-points) and 2.6 min (with a search for the band edges over many further k-points) on 16 vCPUs (Intel Xeon).", "Together these used 3.6 vCPU-hours."]}}